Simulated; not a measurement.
{"reaction": "[Cu(H₂O₂)(O₂)(H₂O)₄]⁺ + e⁻ ⇌ [Cu(HO₂)₂(H₂O)₃] + H₂O", "what": "Reduction of Cu(III) with 2 × peroxide, at a net charge of +1, to Cu(II), with no proton", "ligand": {"name": "peroxide", "as_a_neutral_molecule": "H₂O₂", "SMILES_without_its_movable_protons,_and_with_its_donors_numbered": "[O-:1][O-:2]"}, "about": "An equilibrium in water at 25 °C and infinite dilution, of the sort that decides what wet etches, cleans and polishes dissolve and keep in solution. A complex here has one central atom, and is given in its lowest form found, with whatever number of bound waters that has. Ions and ligands are crossed to fill series, so many of these species would really precipitate, polymerise or react further, or form too slowly to be seen, and none of that is considered.", "series": ["Reduction of M(III) with 2 × peroxide, at a net charge of +1, to M(II), with no proton", "Reduction of Cu(III) with 2 × L, at a net charge of +1, to Cu(II), with no proton", "Reduction of Cu(III) with n × peroxide, at a net charge of +3 − n, to Cu(II), with no proton", "Reduction of Cu(III) with 2 × peroxide, at a net charge of q, to Cu(II), with no proton"], "method": {"solvent": "There are two models of the water, both inside a continuum. The fuller one gives each solute 12 explicit outer waters, beyond any that are bound to its centre. The other has no outer waters. The continuum has no hydrogen bonds, and hydrates small or highly charged ions too weakly, so without outer waters a reaction that neutralises charge is often too favourable by many powers of ten.", "structures": "The learned potential OrbMol-v2, with a cheap continuum and corrections from DFT, searched the number of bound waters, the donors, the protons' places, the shape and the conformation. The lowest forms were then relaxed in B3LYP-D4 by PySCF, in C-PCM water with SMD's radii, with def2-SVP on H to F, def2-TZVP on heavier atoms (less the main groups' f functions), and diffuse functions on N, chalcogens and halogens. They were ranked by their free energy in ωB97M-V, the main method, less 8 kJ/mol for each bound water, which is our estimate of its gain from outer waters. The lowest was given outer waters, as were any close second and any likely form with one or two more bound waters, which may last only among outer ones. The lowest of those was then taken, by that method and the potential's vibrations, or by DFT's own where those were in doubt. It's used in every method. The model with no outer waters uses the form from which that cluster was begun, which needn't be its own lowest. Except under its clusters, a species is described below as it is with no outer waters.", "outer_waters": "The learned potential searched about 250 arrangements of the outer waters on that form, and B3LYP-D4 relaxed the whole of the likeliest cluster in which the solute keeps its protons and ligands. Its vibrations are from one-sided differences of DFT's forces, less the potential's estimate of their anharmonic error. A solute X has the chemical potential of X(H₂O)₁₂, less that of (H₂O)₁₂ at a twelfth of the liquid's concentration. One minimum so stands for the liquid's many arrangements. Bound waters may come off as it relaxes, which leaves more than 12 outer ones, and those further ones are subtracted at water's own chemical potential. The solute's conformation isn't searched again among the waters, so it may keep an inner hydrogen bond that they would really open. A free ligand, or an ion with only water's ligands, usually has the mean of two or three independent searches. Any CCSD(T) value with outer waters is ωB97M-V's, plus what CCSD(T) changes in the reaction without them, in which each proton is for this counted as H₃O⁺ less H₂O. There is none if a species has another form among the waters.", "free_energies": "All methods share the terms for nuclear motion: a rigid rotor with B3LYP-D4's unscaled harmonic vibrations, from differences of its forces, with Grimme's free-rotor entropy for modes under about 100 cm⁻¹. Small imaginary wavenumbers, which waters' nearly free turns often give, count as real. The terms include the spin's multiplicity and the symmetry number, which for a complex and its clusters is that of its donors on the nearest ideal polyhedron, halved if it's chiral and its ligand isn't. A linear complex has the whole molecule's, if that is larger. Other forms, conformers and orbital degeneracy aren't counted. Solutes are at 1 mol/L, and water is the pure liquid.", "energies": "Final energies are single points by PySCF, in the def2-TZVPD basis with density fitting, in SMD's continuum of water at 25 °C, with SMD18's radii for Br and I and at least 2 Å for each metal. Elements past Kr have def2's scalar-relativistic core potentials, and there is no other relativity, no spin–orbit coupling and no counterpoise correction. The second continuum is C-PCM, with 1.2 times the van der Waals radii (1.32 Å for H, and at least 2.4 Å for metals) and no surface tensions. The values in a vacuum are on the same structures. There most ions with two or more negative charges don't bind their last electrons, which only the basis holds in. Open shells are unrestricted. Several fillings of the centre's open shell were tried where its levels lie close.", "water": "With outer waters, a water molecule's chemical potential is the step from (H₂O)₁₂ to (H₂O)₁₃, by the means of about 16 searches of each. Without them, it's that of one molecule in the continuum, at 55.34 mol/L.", "protons": "With outer waters, the proton's chemical potential is calculated, as the step from (H₂O)₁₂ to H⁺(H₂O)₁₂. Without them it isn't calculated: its hydration free energy is −1112.5 kJ/mol, which Tissandier and colleagues derived from measurements (as given by Kelly, Cramer and Truhlar, J. Phys. Chem. B 111, 408).", "electrons": "The electron is at the standard hydrogen electrode, with H₂ gas at 1 bar calculated in the same method.", "properties": "Charges, spins and Wiberg's bond orders are of ωB97M-V's orbitals in SMD, in intrinsic atomic orbitals that are built on the free atoms' Hartree–Fock orbitals. The frontier levels are that calculation's too, where the lowest empty one is often a diffuse state, and the dipole is about the centre of mass.", "tests": "Of 464 species that were searched again with twice the starts, 13 came out over 14 kJ/mol lower with outer waters, which is 2.5 powers of ten in a constant, and 13 as much higher. The largest fall was 25 kJ/mol. Of 925 searches of outer waters on ions that had several, 1 ended over 25 kJ/mol above their middle one, or the lower of two. Such a stray is left out, but wouldn't be noticed in a complex with a ligand, which nearly always has only one. In 189 reactions with no outer waters, ωB97M-V/def2-QZVPPD was 2.9 kJ/mol from the main method on average (4.2% of their free energies' mean size). In 189 reactions with no outer waters, ωB97M-V by Psi4 was 0.9 kJ/mol from the main method on average (1.3% of their free energies' mean size).", "runs": "The runs below include those on rival forms, whose warnings needn't apply to the forms that are used."}, "doubts": ["Some of these results are doubtful; see the notes after them."], "no_value_with_outer_waters": "No cluster of [Cu(H₂O₂)(O₂)(H₂O)₄]⁺ lasted in DFT: in 5 attempts, a ligand came off the centre.", "results": [{"model": "with no outer waters", "equation": "[Cu(H₂O₂)(O₂)(H₂O)₄]⁺ + e⁻ ⇌ [Cu(HO₂)₂(H₂O)₃] + H₂O", "known_error": "Against 76 potentials that were measured, or follow from measured constants, ωB97M-V's values with no outer waters were 0.47 V off on average (83% of their mean size), with a mean error of +0.43. The other methods' average misses were: PBE0-D3(BJ) 0.36, r²SCAN-D4 0.27, LC-ωPBE-D3(BJ) 0.44, CCSD(T) 0.29 (on 12). Between like-charged cases that differ only in the ion or the ligand, the 104 changes were off by 29% of their measured mean size, and 99% of the 83 of 0.2 V or more had the right sign. Within one oxidation state, the 46 changes were off by 18% of their measured mean size, and 100% of the 35 of 0.2 V or more had the right sign. The check of ωB97M-V, whose marks were 0.3 V, 50% and 85%, was missed. For the 4 with this case's charges, the mean error was +0.48. Too few have this ion or this ligand to give an error for those.", "standard potential against the hydrogen electrode, in V": {"ωB97M-V": 0.71, "PBE0-D3(BJ)": 0.44, "r²SCAN-D4": 0.35, "LC-ωPBE-D3(BJ)": 0.48}, "agreement": "The 4 methods agree in sign, and span 0.36, or 51% of ωB97M-V's value. They share the structures and the model of the water, whose errors aren't in that spread.", "in_another_continuum": {"ωB97M-V in C-PCM": 0.68}}], "free_energy's_parts_kJ_per_mol, with H₂ as the reductant": {"ωB97M-V energy in a vacuum": 964.1, "ωB97M-V SMD solvation": 120.0, "the protons' cited hydration": -1112.5, "B3LYP-D4 nuclear motion, with spin and symmetry": -39.6, "total with no outer waters": -68.0}, "species": [{"species": "[Cu(H₂O₂)(O₂)(H₂O)₄]⁺", "spin": "triplet", "spins_tried": ["singlet", "triplet"], "ωB97M-V_⟨S²⟩": 2.009, "coordination_number": 6, "shape": "octahedral", "opposite_each_other": ["H₂O and H₂O", "H₂O and O of O₂", "H₂O and OH of H₂O₂"], "bonds_to_the_centre": [{"donor": "O of O₂", "B3LYP-D4_lengths_Å": [1.979], "ωB97M-V_bond_orders": [0.37]}, {"donor": "OH of H₂O₂", "B3LYP-D4_lengths_Å": [2.563], "ωB97M-V_bond_orders": [0.05]}, {"donor": "H₂O", "B3LYP-D4_lengths_Å": [2.064, 2.075, 2.088, 2.282], "ωB97M-V_bond_orders": [0.14, 0.15, 0.14, 0.08]}], "ωB97M-V_charges_e": {"Cu": 1.32, "H₂O₂": 0.08, "O₂": -0.63, "H₂O, on average": 0.06}, "ωB97M-V_spin_on_the_centre": 0.66, "the_ligands'_movable_protons_are_on": {"O": 1, "O, bound to the centre": 1}, "most_positive_proton": {"on": "O", "ωB97M-V_charge_e": 0.44, "B3LYP-D4_bond_length_Å": 0.976}, "ωB97M-V_levels_eV": {"highest filled": -8.781, "lowest empty": -0.848}, "ωB97M-V_dipole_D": 9.38, "ωB97M-V_SMD_solvation_energy_kJ_per_mol": -338.4, "B3LYP-D4_zero_point_energy_kJ_per_mol": 344.0, "symmetry_number": 1, "searched": {"relaxations by the learned potential": 352, "constitutions ranked by DFT": 38, "forms that DFT began to relax": 18}, "other_forms": [{"form": "[Cu(H₂O₂)(O₂)(H₂O)₃]⁺", "spin": "triplet", "shape": "square pyramidal", "donors": {"O of O₂": 1, "OH of H₂O₂": 1, "H₂O": 3}, "the_ligands'_movable_protons_are_on": {"O, bound to the centre": 1, "O": 1}, "free_energy_above_it_with_no_outer_waters_kJ_per_mol": {"ωB97M-V": 6.5, "PBE0-D3(BJ)": 2.3, "r²SCAN-D4": 3.6, "LC-ωPBE-D3(BJ)": 0.7}}, {"form": "[Cu(H₂O₂)(O₂)(H₂O)₃]⁺", "spin": "singlet", "shape": "octahedral", "donors": {"O of O₂": 2, "OH of H₂O₂": 1, "H₂O": 3}, "the_ligands'_movable_protons_are_on": {"O": 1, "O, bound to the centre": 1}, "free_energy_above_it_with_no_outer_waters_kJ_per_mol": {"ωB97M-V": 69.2, "PBE0-D3(BJ)": 80.5, "r²SCAN-D4": 62.6, "LC-ωPBE-D3(BJ)": 62.1}}], "B3LYP-D4_harmonic_wavenumbers_cm⁻¹": "32i 35 45 51 65 78 86 94 101 124 136 143 155 174 192 203 226 241 261 272 318 330 347 351 408 413 426 449 534 567 607 697 795 956 1233 1347 1418 1562 1578 1584 1585 3524 3606 3703 3714 3745 3759 3792 3795 3819 3836", "B3LYP-D4_atoms_Å": "Cu 0.000 0.000 0.000; O -1.964 2.533 0.643; O -2.016 1.162 1.073; O -0.176 -1.581 1.178; O 0.384 -1.529 2.328; O -1.345 -0.945 -1.287; O 1.167 0.933 1.440; O 1.837 -0.791 -1.099; O -0.031 1.723 -1.137; H -2.891 2.717 0.401; H -1.908 1.241 2.040; H -1.869 -1.641 -0.857; H -1.996 -0.337 -1.673; H 1.119 0.320 2.202; H 0.814 1.781 1.755; H 2.272 -1.504 -0.603; H 1.605 -1.193 -1.951; H -0.747 2.268 -0.741; H -0.288 1.580 -2.062"}, {"species": "[Cu(HO₂)₂(H₂O)₃]", "spin": "doublet", "spins_tried": ["doublet"], "ωB97M-V_⟨S²⟩": 0.753, "coordination_number": 5, "shape": "square pyramidal", "opposite_each_other": ["H₂O and O of HO₂", "H₂O and O of HO₂"], "bonds_to_the_centre": [{"donor": "O of HO₂", "B3LYP-D4_lengths_Å": [1.948, 1.949], "ωB97M-V_bond_orders": [0.3, 0.3]}, {"donor": "H₂O", "B3LYP-D4_lengths_Å": [2.06, 2.063, 2.385], "ωB97M-V_bond_orders": [0.15, 0.14, 0.06]}], "ωB97M-V_charges_e": {"Cu": 1.35, "HO₂, on average": -0.72, "H₂O, on average": 0.03}, "ωB97M-V_spin_on_the_centre": 0.68, "the_ligands'_movable_protons_are_on": {"O": 2}, "most_positive_proton": {"on": "O", "ωB97M-V_charge_e": 0.431, "B3LYP-D4_bond_length_Å": 0.971}, "ωB97M-V_levels_eV": {"highest filled": -8.965, "lowest empty": -0.037}, "ωB97M-V_dipole_D": 14.61, "ωB97M-V_SMD_solvation_energy_kJ_per_mol": -187.6, "B3LYP-D4_zero_point_energy_kJ_per_mol": 280.5, "symmetry_number": 1, "searched": {"relaxations by the learned potential": 528, "constitutions ranked by DFT": 86, "forms that DFT began to relax": 13}, "other_forms": [{"form": "[Cu(HO₂)₂(H₂O)₄]", "spin": "doublet", "shape": "octahedral", "donors": {"O of HO₂": 2, "H₂O": 4}, "the_ligands'_movable_protons_are_on": {"O": 2}, "free_energy_above_it_with_no_outer_waters_kJ_per_mol": {"ωB97M-V": 9.2, "PBE0-D3(BJ)": 14.0, "r²SCAN-D4": 13.1, "LC-ωPBE-D3(BJ)": 16.6}}, {"form": "[Cu(HO₂)₂(H₂O)₂]", "spin": "doublet", "shape": "square planar", "donors": {"O of HO₂": 2, "H₂O": 2}, "the_ligands'_movable_protons_are_on": {"O": 2}, "free_energy_above_it_with_no_outer_waters_kJ_per_mol": {"ωB97M-V": 0.7, "PBE0-D3(BJ)": -2.6, "r²SCAN-D4": -0.4, "LC-ωPBE-D3(BJ)": -4.0}}], "B3LYP-D4_harmonic_wavenumbers_cm⁻¹": "47i 43 59 78 83 97 128 149 171 198 207 242 278 286 304 313 322 341 350 419 428 436 479 584 599 790 806 893 909 1298 1301 1573 1574 1576 3440 3451 3721 3722 3763 3794 3795 3841", "B3LYP-D4_atoms_Å": "Cu 0.000 0.000 0.000; O 0.130 -1.557 -2.363; O 0.176 -1.710 -0.919; O 0.487 -0.085 2.782; O 0.324 -0.982 1.651; O -0.557 1.658 1.094; O 2.187 0.877 -0.365; O -0.680 0.875 -1.736; H 2.266 1.790 -0.047; H -0.435 0.153 -2.362; H -0.193 1.379 1.967; H 1.453 0.014 2.851; H 2.803 0.375 0.192; H 1.070 -1.570 -2.619; H -0.173 1.657 -2.010; H -0.093 2.476 0.852", "its_clusters_with_outer_waters": [{"hydrogen_bonds_given_to_the_outer_waters": 6, "hydrogen_bonds_taken_from_them": 6, "ωB97M-V_charge_on_them_e": 0.02, "B3LYP-D4_bonds_to_the_centre_Å": {"O of HO₂": [1.954, 1.974], "H₂O": [2.024, 2.048, 2.38]}, "ωB97M-V_chemical_potential_less_that_with_no_outer_waters_kJ_per_mol": -32.1}], "the_first_cluster's_B3LYP-D4_atoms_Å": "Cu 0.000 0.000 0.000; O 1.178 -1.585 -2.048; O 0.687 -1.717 -0.691; O -0.129 0.297 2.821; O 0.115 -0.714 1.815; O -1.211 1.467 0.691; O 2.064 1.183 0.075; O -0.340 0.584 -1.934; H 2.316 1.217 1.023; H 0.210 -0.098 -2.386; H -1.008 1.442 1.651; H 0.774 0.678 2.954; H 2.697 0.556 -0.350; H 2.112 -1.282 -1.894; H 0.121 1.454 -2.077; H -1.068 2.401 0.369; O 1.741 -4.069 -0.001; H 1.311 -3.202 -0.251; H 1.488 -4.701 -0.689; O 2.532 0.996 2.834; H 3.003 1.592 3.437; H 2.849 0.096 3.039; O 1.020 -4.384 2.613; H 1.142 -5.285 2.945; H 1.281 -4.408 1.658; O -1.748 -2.947 -0.569; H -1.760 -3.018 0.413; H -0.853 -2.561 -0.738; O -2.983 -0.701 -1.716; H -2.611 -1.498 -1.273; H -2.201 -0.147 -1.894; O -0.812 3.941 -0.252; H -0.127 3.700 -0.925; H -1.580 4.240 -0.762; O 1.085 2.855 -1.839; H 1.623 2.411 -1.141; H 1.710 3.210 -2.515; O 2.366 -1.850 2.708; H 1.544 -1.448 2.312; H 2.078 -2.754 2.945; O 4.025 -2.589 0.649; H 3.420 -3.278 0.300; H 3.510 -2.241 1.421; O -1.384 -2.918 2.225; H -0.897 -2.060 2.118; H -0.664 -3.554 2.422; O 3.589 -0.702 -1.197; H 4.378 -0.521 -1.729; H 3.848 -1.396 -0.525; O 2.753 3.881 -3.771; H 3.545 4.301 -3.398; H 3.100 3.200 -4.369"}], "notes_on_the_results": {"doubts": ["[Cu(H₂O₂)(O₂)(H₂O)₄]⁺: Its O₂ has a spin population of 1.2 in ωB97M-V, and so is largely a radical. The centre's oxidation state is only formal."]}, "run_times": ["a search by a learned potential (OrbMol-v2, with a cheap continuum), with single points and forces by B3LYP-D4 in C-PCM water in PySCF, 4 runs (19 atoms): 434 to 1,107 s each on 8 vCPUs (AMD EPYC, Intel Xeon).", "relaxation of the likeliest forms by B3LYP-D4 in C-PCM water, in PySCF, 5 runs (19 atoms): 149 to 1,515 s each on 8 vCPUs (AMD EPYC, Intel Xeon).", "a search by a learned potential (OrbMol-v2, with a cheap continuum), with single points by B3LYP-D4 in C-PCM water in PySCF, 2 runs (3 to 19 atoms): 18 to 367 s each on 8 vCPUs (AMD EPYC).", "relaxation of the likeliest forms by B3LYP-D4 in C-PCM water, in PySCF (3 atoms): 17 s on 4 vCPUs (AMD EPYC).", "vibrations by B3LYP-D4 in C-PCM water, in PySCF, 2 runs (2 to 3 atoms): 5 to 7 s each on 4 vCPUs (AMD EPYC).", "def2-TZVPD single points in PySCF, in four functionals in SMD water, and in ωB97M-V also in C-PCM and a vacuum, 17 runs (2 to 19 atoms): 5 to 1,001 s each on 4 vCPUs (AMD EPYC, Intel Xeon).", "vibrations by B3LYP-D4 in C-PCM water, in PySCF, 6 runs (13 to 19 atoms): 149 to 493 s each on 16 vCPUs (AMD EPYC, Intel Xeon).", "a search of outer waters by a learned potential (OrbMol-v2, with a cheap continuum), 3 runs (52 to 55 atoms): 1,390 to 1,658 s each on 32 vCPUs (AMD EPYC).", "relaxation with outer waters by B3LYP-D4 in C-PCM water, in PySCF, 3 runs (52 to 55 atoms): 927 to 1,488 s each on 16 vCPUs (AMD EPYC, Intel Xeon).", "def2-TZVPD single points in PySCF, in three functionals in SMD water (52 atoms): 2,333 s on 16 vCPUs (Intel Xeon).", "def2-TZVPD single points in PySCF, in three functionals in SMD water (55 atoms): 1,115 s on 32 vCPUs (AMD EPYC).", "vibrations with outer waters by B3LYP-D4 in C-PCM water, in PySCF, 3 runs (52 atoms): 1,374 to 1,816 s each on 32 vCPUs (AMD EPYC, Intel Xeon).", "relaxation by B3LYP-D4 in C-PCM water, in PySCF (2 atoms): 17 s on 4 vCPUs (AMD EPYC)."]}